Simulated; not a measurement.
{"formula": "BaAgScSeS2", "space_group": "Cmcm", "property": "electronic permittivity and Born charges", "method": {"name": "HSE06 perturbation theory, with the ions held, on the structure from r²SCAN", "program": "dft", "known_error": "In our tests of HSE06 on 19 crystals without moments, the electronic permittivity was typically 2% from the measured one, and at worst 35% too low."}, "notes": ["The indices and the reflectance, at normal incidence, hold well below the gap and above the vibrations, and the polarisability is by Clausius and Mossotti's relation. A single permittivity is a mean over directions, and the single index and the reflectance follow from the mean electronic permittivity. The principal indices are listed lowest first, and the birefringence is their spread.", "Tensors have x along a and y in the plane of a and b, and a Born tensor is that of the atom at its site's listed position, with a row for each direction of the field.", "The structure's stability wasn't tested in HSE06.", "The remaining notes are on the crystal's structure and ground state.", "r²SCAN puts Cu's and Ag's filled d levels too high, so such a compound's gap is typically 0.6 to 1.1 eV too narrow, and can close."], "caution": "Some of these results are doubtful; see the notes after them.", "structure": {"cell": {"a": 4.047, "b": 13.87, "c": 10.27}, "sites": [["Ag", "4c", 0, 0.463, 0.25], ["Ba", "4c", 0, 0.7563, 0.25], ["Sc", "4a", 0, 0, 0], ["Se", "4c", 0, 0.0794, 0.25], ["S", "8f", 0, 0.3743, 0.0427]], "relaxed_in": "r²SCAN", "starting_structure": "a calculated one from the Open Quantum Materials Database"}, "values": {"electronic_permittivity": 6.34, "refractive_index": 2.52, "principal_refractive_indices": [2.38, 2.564, 2.604], "birefringence": 0.224, "reflectance_below_the_gap": 0.186, "electronic_polarisability_Å3_per_formula_unit": 22.0, "electronic_permittivity_tensor": [[6.58, 0, 0], [0, 5.66, 0], [0, 0, 6.78]], "born_charges_e": [{"site": "Ag", "mean": 0.43, "tensor": [[0.46, 0, 0], [0, 0.36, 0], [0, 0, 0.48]]}, {"site": "Ba", "mean": 2.98, "tensor": [[2.55, 0, 0], [0, 3.84, 0], [0, 0, 2.54]]}, {"site": "Sc", "mean": 3.83, "tensor": [[4.68, 0, 0], [0, 2.29, 0.17], [0, 0.21, 4.51]]}, {"site": "Se", "mean": -2.32, "tensor": [[-1.85, 0, 0], [0, -2.01, 0], [0, 0, -3.09]]}, {"site": "S", "mean": -2.46, "tensor": [[-2.92, 0, 0], [0, -2.24, 0.2], [0, 0.29, -2.22]]}]}, "ground_state": {"method": "r²SCAN", "program": "dft", "energy_above_hull_meV_per_atom": 94, "magnetic_order": "none"}, "notes_on_the_results": {"notes": ["Those differ slightly, which adds to the error of any difference between the runs, and can by itself fail a check.", "The field's k-mesh was a little too coarse. So HSE06's response is corrected by two thirds of the change that r²SCAN shows from that mesh to a converged one, since HSE06's electronic permittivity changed by about that share in our tests. Uncorrected, the mean electronic permittivity is 6.21.", "Where the gap without exact exchange is narrow or closed, as it is here, HSE06's electronic permittivity can be far off."]}, "run_times": {"this_property": ["HSE06 single point (12 atoms, 20 k-points): 18 s on 16 vCPUs (Intel Xeon).", "HSE06 DFPT permittivity and Born charges with their ground state (12 atoms, 20 k-points): 14 min on 16 vCPUs (Intel Xeon).", "r²SCAN DFPT permittivity and Born charges with their ground state (12 atoms, 20 k-points): 4.5 min on 4 vCPUs (Intel Xeon).", "r²SCAN DFPT permittivity and Born charges with their ground state (12 atoms, 81 k-points, further k-points of its own for the field's response): 2.0 min on 16 vCPUs (Intel Xeon).", "Together these used 4.6 vCPU-hours."]}}